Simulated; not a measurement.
{"formula": "Rb3FeF6", "space_group": "Fm-3m", "property": "surface energy and band edges", "of": {"face": "(1 0 0)", "termination": "half a plane of Rb, with F at 0.34 Å beneath it as cut"}, "method": {"name": "r²SCAN+U (U = 2.5 eV on Fe) on a slab", "program": "dft"}, "notes": ["The cut leaves half of one plane on each side, and a face that ends in a whole plane can have very different values.", "The cut breaks 33.8 Rb–F (2.61 to 3.23 Å) bonds per nm², for the two new faces together.", "With a U, the d or f electrons at a face may have several states, and no other was sought.", "The slab is bare and stoichiometric. A learned potential (PET-OMat) chose its cut and starting positions, from which r²SCAN+U relaxed it, with its middle held.", "The remaining notes are on the crystal's structure and ground state.", "In our tests on five chlorides and bromides, the gap in r²SCAN with a U was up to 1.5 eV too narrow. We have tested no fluoride, whose gap may be several eV too narrow.", "r²SCAN+U can choose the wrong magnetic order, or give one to a crystal that really has none."], "caution": "Some of these results are doubtful; see the notes after them.", "structure": {"cell": {"a": 9.096}, "sites": [["Rb", "4a", 0, 0, 0], ["Rb", "8c", 0.25, 0.25, 0.25], ["Fe", "4b", 0.5, 0.5, 0.5], ["F", "24e", 0.2869, 0, 0]], "relaxed_in": "r²SCAN+U (U = 2.5 eV on Fe)", "starting_structure": "a calculated one from the Materials Cloud three-dimensional crystals database, as copied in the data set Massive Atomic Diversity", "slab": {"atoms": 100, "thickness_A": 22.7, "surface_cell": {"a": 6.43, "b": 12.86, "gamma": 90.0}}}, "values": {"surface_energy_J_per_m2": null, "ionisation_energy_eV": null, "electron_affinity_eV": null}, "ground_state": {"method": "r²SCAN+U", "program": "dft", "energy_above_hull_meV_per_atom": 18, "magnetic_order": "antiferromagnetic", "kind_of_order_is_decided_in_this_method": false}, "notes_on_the_results": {"notes": ["More than 3.5 Å below the face, neighbouring atoms move 0.5 Å against each other as the slab relaxes, so it may no longer be a piece of this crystal. So its figures are unreliable, and none is given as a value.", "The remaining notes are on the crystal's structure and ground state.", "The crystal lies 18 meV per atom above another structure of this formula, one built by analogy with a form of Na₃FeF₆, in space group P2_1/c.", "The magnetic order is undecided, since the lowest states are too close to rank with confidence.", "The gap depends on the order: in r²SCAN+U and on the same k-points, another state, with a net moment of 5.0 μB per formula unit, has a gap that is 0.16 eV narrower."], "on_the_method": {"known_error": "None applies, since it gives no value."}}, "run_times": {"this_property": ["The learned potential PET-OMat, first guess at the structure, which DFT may not use (20 atoms): 9 s on 4 vCPUs (AMD EPYC).", "The learned potential PET-OMat, screening and relaxations of candidate slabs, 4 runs: from 2.1 min (at most 96 atoms, 1 face) to 6.6 min (at most 96 atoms, 5 faces) on 16 vCPUs, summing to 17 min.", "r²SCAN+U single point, 10 runs (spin-polarised): from 10 s (40 atoms, 24 k-points) to 4.0 min (100 atoms, 8 k-points, cell with vacuum) on 16 vCPUs, summing to 16 min.", "r²SCAN+U single point, 2 runs (20 atoms, spin-polarised): 27 s (32 k-points) and 44 s (48 k-points) on 4 vCPUs (Intel Xeon).", "r²SCAN+U relaxation in a fixed cell, 8 runs (spin-polarised, cell with vacuum): from 82 s (120 atoms, 4 k-points, 8 steps) to 7.3 min (100 atoms, 6 k-points, 8 steps) on 16 vCPUs, summing to 27 min.", "r²SCAN+U single point with band energies, 4 runs (bands at 14 k-points, spin-polarised, cell with vacuum): from 5.0 min (100 atoms, 8 k-points) to 8.4 min (120 atoms, 4 k-points) on 16 vCPUs (Intel Xeon), summing to 26 min.", "r²SCAN+U single point with band energies, 2 runs (20 atoms, bands at 1 k-point, spin-polarised): 13 s (16 k-points) and 15 s (25 k-points) on 4 vCPUs (Intel Xeon).", "HSE06 single point with band energies (20 atoms, 16 k-points, bands at 2 k-points, spin-polarised): 39 s on 16 vCPUs (AMD EPYC).", "Together these used 23 vCPU-hours.", "These runs were for 4 cuts of its faces together."]}}